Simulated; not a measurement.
{"formula": "CaAu4Zn", "space_group": "Cmcm", "property": "electric field gradients and quadrupole couplings", "method": {"name": "r²SCAN", "program": "dft", "known_error": "These runs use's own PAW data, which differ from the ground state's."}, "notes": ["The gradients are for atoms at rest. Vzz is the tensor's principal value of largest size. A coupling is the size of eQVzz/h, for the isotope's tabulated quadrupole moment Q (Stone, IAEA, INDC(NDS)-0833, 2021). A site's number counts its element's sites in the structure's order.", "Spin–orbit coupling is left out, which can move the gradients at and beside Au. In our tests it moved some heavy elements' by next to nothing, and Bi's in Bi₂Se₃ by over half."], "caution": "Some of these results are doubtful; see the notes after them.", "values": {"sites": {"Ca": {"Vzz_1e21_V_per_m2": -1.49, "asymmetry": 0.65, "isotope": "43Ca", "quadrupole_coupling_size_MHz": 1.47, "highest_NQR_line_MHz": 0.301}, "Au1": {"Vzz_1e21_V_per_m2": 14.5, "asymmetry": 0.91, "Vzz_axis": "at 68° to its shortest bond (to Au)", "isotope": "197Au", "quadrupole_coupling_size_MHz": 192, "highest_NQR_line_MHz": 108}, "Au2": {"Vzz_1e21_V_per_m2": -6.42, "asymmetry": 0.63, "Vzz_axis": "along a", "isotope": "197Au", "quadrupole_coupling_size_MHz": 84.8, "highest_NQR_line_MHz": 45.1}, "Au3": {"Vzz_1e21_V_per_m2": -8.4, "asymmetry": 0.99, "isotope": "197Au", "quadrupole_coupling_size_MHz": 111, "highest_NQR_line_MHz": 64.0}, "Zn": {"Vzz_1e21_V_per_m2": 3.4, "asymmetry": 0.22, "isotope": "67Zn", "quadrupole_coupling_size_MHz": 10.0, "highest_NQR_line_MHz": 2.98}}}, "structure": {"cell": {"a": 4.179, "b": 16.586, "c": 6.694}, "sites": [["Ca", "4c", 0, 0.3888, 0.25], ["Au", "4a", 0, 0, 0], ["Au", "4c", 0, 0.57, 0.25], ["Au", "8f", 0, 0.1705, 0.0419], ["Zn", "4c", 0, 0.7321, 0.25]], "relaxed_in": "r²SCAN", "starting_structure": "a calculated one from the Alexandria database"}, "ground_state": {"method": "r²SCAN", "program": "dft", "energy_above_hull_meV_per_atom": 73, "magnetic_order": "none"}, "notes_on_the_results": {"notes": ["At Au2, a coarser mesh of k-points changes the gradient by 6%.", "By Löwdin's projections in the DFT code, Au1's d orbitals hold 9.75 electrons, and dxy + dx²−y² − (dxz + dyz)/2 − dz² is −0.01, with z along the axis of Vzz; Au2's d orbitals hold 9.76 electrons, and dxy + dx²−y² − (dxz + dyz)/2 − dz² is 0.00, with z along the axis of Vzz; Au3's d orbitals hold 9.76 electrons, and dxy + dx²−y² − (dxz + dyz)/2 − dz² is +0.01, with z along the axis of Vzz. These counts move charge from anions to cations, so they compare only between sites with like neighbours, and to about 0.03 electron. A positive imbalance makes Vzz more positive, but uneven p orbitals, which aren't counted, often outweigh it.", "The gradient at Au1, Au2 and Au3 is less sure than the known error says. Those of linear gold(I) were 11 to 38% too small, and those of square-planar gold(III) up to 1.9 mm/s off, most of all where the measured one is near zero.", "At Ca and Zn, a coarser mesh of k-points may change the gradient by up to a quarter, or by 0.04 × 10²¹ V/m² where it is small.", "Where the asymmetry is near 1, Vzz's sign and axis say little."]}, "run_times": {"this_property": ["r²SCAN single point with electric field gradients (12 atoms, 864 k-points): 2.3 min on 4 vCPUs (Intel Xeon).", "r²SCAN single point with electric field gradients on a coarser k-mesh as a check (12 atoms, 360 k-points): 31 s on 4 vCPUs (Intel Xeon).", "r²SCAN single point (12 atoms, 360 k-points): 81 s on 4 vCPUs (Intel Xeon).", "Together these used 17 vCPU-minutes."]}}